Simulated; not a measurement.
{"series": "Sb through sheets with a six-atom hole (one ring)", "what_changes": "the sheet", "about": "These values are gathered from the members' own records, and the series may have further members that aren't given here. A pair of members is compared in the methods that have both. The methods disagree on it if two put it in opposite orders, each by more than any stated margin, and it's otherwise too close to tell if one is within that margin. Signs are counted likewise. A percentage is null where the mean size is within the margin. Agreement between methods doesn't show that they're right.", "quantities": [{"quantity": "the barrier for one neutral atom to pass through, from where it lands on the upper face (0 where it falls into the opening; a low one can hide a deep trap, as it leaves out the energy to get away), in eV", "methods_and_checks": ["Plane-wave PAW DFT in our DFT code, on a neutral, free-standing sheet. r²SCAN+rVV10 (in TaS₂ and NbS₂, rev-vdW-DF2) relaxed the minima and paths, which the learned potential PET-MAD-S 1.6 proposed, and the other functionals are single points at its structures. The barriers are unchecked, as we found no measured one for a metal's passage through a known opening. Against related measurements, mostly on supported sheets or bulk crystals, r²SCAN+rVV10 missed two of our marks. Taking a top under the free atom's energy plus 0.3 eV as passable, it gave 4 of 5 reported outcomes (3 of them inferred with DFT's help), but not the only one that was blocked, Au at bilayer silica. For K on graphene it gave a binding 46% (0.46 eV) stronger, and a height just over 7% lower, than those on graphite, against marks of 25% and 7%. It met our marks on 6 bond lengths in graphene's holes (1.2% off on average; 4 are EXAFS fits of N-doped carbon powders) and on adatoms' sites and magnetism (5 of 6 right, but not Co's site). The search can miss a lower path or minimum. A second one, with other random starts and twice the effort, moved 5 of 58 random cases' barriers by over 0.1 eV: one down by 0.4 eV (53%), and four up by 8 to 14%. Another learned potential led DFT to a barrier over 0.1 eV lower in 2 of 27 (by 4 to 5%), and to such a deeper minimum in 1 of 28 (by 7% of its binding). Cells about twice as large moved 10 barriers by 0.05 eV on average (1.5% of their mean, but 45% of the smallest), and their binding energies by up to 7%, though the cases that depend most on the k-mesh weren't among them. In 4 cases VASP, on the same structures, differed by up to 0.02 eV in the barrier (at most 8%) and up to 0.13 eV in the binding energy (29% of that one)."], "members": [{"member": "graphene", "note": "A negative barrier means that those single points put the top's structure under the landing's, so that they show no barrier at that structure. In r²SCAN+rVV10 the opening holds the atom 5.5 eV more tightly than the perfect sheet does, so getting away costs more than passing. At the top an electronic state lies 0.06 eV under the one that the band followed. Its energy is given, though the structure isn't that state's own saddle.", "r²SCAN+rVV10": 0.01, "HSE06+rVV10": -0.01, "rev-vdW-DF2": 0.16, "RPBE": 0.14}, {"member": "monolayer h-BN", "note": "From above the atom relaxes as far as it does from below, so no barrier was found on the way in. What holds it back is the depth of its minimum. In r²SCAN+rVV10 the opening holds the atom 4.8 eV more tightly than the perfect sheet does, so getting away costs more than passing.", "r²SCAN+rVV10": 0.0}]}, {"quantity": "the atom's binding energy in the deepest minimum that was found at the opening with the sheet's atoms in their places, from the free atom (positive where it binds), in eV", "methods_and_checks": ["Plane-wave PAW DFT in our DFT code, on a neutral, free-standing sheet. r²SCAN+rVV10 (in TaS₂ and NbS₂, rev-vdW-DF2) relaxed the minima and paths, which the learned potential PET-MAD-S 1.6 proposed, and the other functionals are single points at its structures. The barriers are unchecked, as we found no measured one for a metal's passage through a known opening. Against related measurements, mostly on supported sheets or bulk crystals, r²SCAN+rVV10 missed two of our marks. Taking a top under the free atom's energy plus 0.3 eV as passable, it gave 4 of 5 reported outcomes (3 of them inferred with DFT's help), but not the only one that was blocked, Au at bilayer silica. For K on graphene it gave a binding 46% (0.46 eV) stronger, and a height just over 7% lower, than those on graphite, against marks of 25% and 7%. It met our marks on 6 bond lengths in graphene's holes (1.2% off on average; 4 are EXAFS fits of N-doped carbon powders) and on adatoms' sites and magnetism (5 of 6 right, but not Co's site). The search can miss a lower path or minimum. A second one, with other random starts and twice the effort, moved 5 of 58 random cases' barriers by over 0.1 eV: one down by 0.4 eV (53%), and four up by 8 to 14%. Another learned potential led DFT to a barrier over 0.1 eV lower in 2 of 27 (by 4 to 5%), and to such a deeper minimum in 1 of 28 (by 7% of its binding). Cells about twice as large moved 10 barriers by 0.05 eV on average (1.5% of their mean, but 45% of the smallest), and their binding energies by up to 7%, though the cases that depend most on the k-mesh weren't among them. In 4 cases VASP, on the same structures, differed by up to 0.02 eV in the barrier (at most 8%) and up to 0.13 eV in the binding energy (29% of that one)."], "members": [{"member": "graphene", "note": "At the top an electronic state lies 0.06 eV under the one that the band followed. Its energy is given, though the structure isn't that state's own saddle.", "r²SCAN+rVV10": 5.67, "HSE06+rVV10": 5.96, "rev-vdW-DF2": 6.22, "RPBE": 5.34}, {"member": "monolayer h-BN", "r²SCAN+rVV10": 4.92, "HSE06+rVV10": 5.0, "rev-vdW-DF2": 5.02, "RPBE": 4.28}], "agreement": {"margin": 0.1, "all methods": {"on_each_member's_sign": {"agree": 2, "disagree": 0}, "on_each_pair's_order": {"agree": 1, "disagree": 0}}, "HSE06+rVV10 against r²SCAN+rVV10": {"on_each_member's_sign": {"agree": 2, "disagree": 0}, "on_each_pair's_order": {"agree": 1, "disagree": 0}, "mean_difference": 0.185, "mean_absolute_difference_as_percent_of_the_mean_size": 3.5, "mean_absolute_difference_in_changes_between_members_as_percent_of_their_mean_size": 28.0}, "rev-vdW-DF2 against r²SCAN+rVV10": {"on_each_member's_sign": {"agree": 2, "disagree": 0}, "on_each_pair's_order": {"agree": 1, "disagree": 0}, "mean_difference": 0.325, "mean_absolute_difference_as_percent_of_the_mean_size": 6.1, "mean_absolute_difference_in_changes_between_members_as_percent_of_their_mean_size": 60.0}, "RPBE against r²SCAN+rVV10": {"on_each_member's_sign": {"agree": 2, "disagree": 0}, "on_each_pair's_order": {"agree": 1, "disagree": 0}, "mean_difference": -0.485, "mean_absolute_difference_as_percent_of_the_mean_size": 9.2, "mean_absolute_difference_in_changes_between_members_as_percent_of_their_mean_size": 41.3}}}]}